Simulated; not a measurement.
{"formula": "Mg3RhAu2", "space_group": "P4/mmm", "property": "plasma frequency and Fermi velocity", "method": {"name": "r²SCAN", "program": "The DFT code and BoltzTraP2 26.3.1", "known_error": "In our tests on 28 metals, its plasma frequencies missed the measured ones by 13% in the median and were mostly too high, most of all in the magnets Fe and FeSn, at 1.7 and 2.6 times the measured."}, "notes": ["BoltzTraP2 interpolated the bands from 1265 irreducible k-points. The sums over the Fermi surface are at 300 K, without spin–orbit coupling. The plasma frequency is Drude's, unscreened. All electrons are taken to have one mean free path λ, which isn't calculated. Correlations that make electrons heavier are left out."], "values": {"plasma_frequency_eV": 6.56, "rms_fermi_velocity_1e5_m_per_s": 9.77, "resistivity_times_mean_free_path_1e-16_ohm_m2": 11.7, "lowest_plasma_frequency_eV": 6.24, "highest_plasma_frequency_eV": 7.17, "resistivity_times_mean_free_path_along_best_axis_1e-16_ohm_m2": 10.0, "resistivity_times_mean_free_path_along_worst_axis_1e-16_ohm_m2": 12.7}, "structure": {"cell": {"a": 3.2, "c": 9.674}, "sites": [["Mg", "1a", 0, 0, 0], ["Mg", "2g", 0, 0, 0.3487], ["Rh", "1d", 0.5, 0.5, 0.5], ["Au", "2h", 0.5, 0.5, 0.1753]], "relaxed_in": "r²SCAN", "starting_structure": "a calculated one from the Alexandria database"}, "ground_state": {"method": "r²SCAN", "program": "dft", "energy_above_hull_meV_per_atom": 15, "magnetic_order": "none"}, "notes_on_the_results": {"notes": ["The plasma frequency is 6.24 eV in the ab plane and 7.17 along c, with a root mean square of 6.56. On their own k-mesh, these sums have 0.29 states per eV and atom at the Fermi level.", "The resistivity times λ is 12.7 × 10⁻¹⁶ Ω m² in the ab plane and 10.0 along c, with a harmonic mean of 11.7."]}, "run_times": {"this_property": ["r²SCAN single point with band energies, 5 runs (6 atoms, 432 k-points): from 14 s (bands at 84 k-points) to 24 s (bands at 320 k-points) on 4 vCPUs (AMD EPYC), summing to 97 s.", "r²SCAN single point with band energies, 2 runs (6 atoms, 432 k-points): 8 s (bands at 484 k-points) and 12 s (bands at 1,265 k-points) on 16 vCPUs (AMD EPYC).", "BoltzTraP2, band interpolation and Boltzmann transport, 4 runs (6 atoms, 7 bands): from 9 s (84 irreducible k-points) to 16 s (1,265 irreducible k-points) on 4 vCPUs (AMD EPYC), summing to 49 s.", "Together these used 15 vCPU-minutes."]}}